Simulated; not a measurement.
{"material": "amorphous Si₇₈N₁₇O₅ at 2.291 g/cm³", "nominal_atomic_percent": {"N": 17.0, "O": 5.0, "Si": 78.0}, "how_its_cells_were_made": "Learned potentials (NEPs) cooled 6 melts of about 100 atoms (starting temperature 2900 to 3200 K) at 5 to 22 K/ps, at the stated density. Of several coolings of each, the amorphous one of lowest energy was annealed by the learned potential PET-MAD. The amorphous ones were 5 from NEP89 and 1 from the NEP fitted to PBEsol. VASP, in r²SCAN+rVV10 without spin, then relaxed each glass's atoms at 0 K. Springs hindered gas molecules from forming while it was hot. The density is an input. So fast a quench leaves far more dangling bonds than a real film has, and the composition may really crystallise or unmix.", "cell": "Number 5 of 6. One cell's values scatter about the glass's.", "atoms_in_the_cell": {"N": 18, "O": 5, "Si": 80}, "structure": {"method": "A learned potential's quench, last relaxed in r²SCAN+rVV10 by our DFT code.", "cubic_cell_side_angstrom": 12.318, "positions_angstrom": {"N": [[4.57, 0.41, 9.41], [4.92, 0.64, 6.58], [10.89, 2.07, 0.38], [9.44, 2.68, 2.94], [1.61, 1.31, 1.16], [2.35, 0.87, 7.83], [9.22, 4.44, 1.25], [2.08, 1.42, 10.67], [11.56, 10.34, 2.64], [6.64, 11.97, 11.17], [9.07, 10.24, 6.83], [11.74, 9.57, 12.27], [7.05, 11.8, 8.28], [0.02, 7.67, 2.01], [4.7, 10.38, 7.72], [11.13, 0.69, 3.68], [4.4, 1.29, 12.14], [6.59, 9.48, 9.63]], "O": [[4.7, 5.12, 0.55], [2.67, 5.58, 11.15], [2.32, 5.93, 1.39], [2.76, 3.45, 0.27], [1.01, 7.65, 11.14]], "Si": [[8.61, 3.5, 10.51], [2.73, 1.86, 12.23], [10.04, 2.77, 6.39], [0.07, 8.95, 10.77], [4.12, 3.78, 6.3], [6.5, 4.69, 3.36], [10.76, 0.43, 9.86], [4.53, 0.91, 3.0], [8.16, 9.72, 2.65], [10.0, 9.96, 12.26], [3.49, 1.62, 6.74], [7.84, 3.6, 6.94], [2.22, 4.75, 5.48], [10.61, 10.06, 5.95], [3.1, 5.02, 0.29], [10.46, 5.6, 3.96], [1.15, 3.13, 4.18], [4.23, 8.38, 11.73], [7.37, 11.01, 9.86], [1.71, 11.54, 7.65], [5.93, 4.17, 1.13], [2.14, 1.4, 2.87], [6.9, 6.92, 3.94], [4.61, 7.68, 3.88], [4.29, 8.72, 1.73], [12.13, 4.42, 2.82], [5.77, 1.14, 5.07], [3.34, 10.5, 11.43], [10.7, 8.63, 9.13], [5.95, 9.19, 8.0], [12.29, 0.86, 0.63], [12.03, 11.92, 6.45], [10.65, 7.46, 2.58], [10.12, 4.81, 9.36], [5.33, 12.0, 7.99], [7.72, 9.16, 6.42], [0.36, 0.88, 4.51], [7.82, 0.12, 4.91], [7.58, 0.56, 0.09], [6.75, 3.68, 8.99], [3.15, 1.44, 9.27], [1.89, 8.19, 6.55], [10.45, 3.23, 1.58], [10.55, 6.38, 6.17], [6.18, 3.44, 5.29], [4.49, 9.94, 4.55], [6.87, 10.25, 4.5], [9.16, 6.88, 9.6], [2.51, 7.15, 10.67], [7.9, 6.97, 11.59], [11.38, 4.52, 7.43], [5.19, 6.99, 8.4], [8.95, 11.55, 1.43], [3.33, 10.17, 6.61], [7.32, 5.9, 8.14], [1.51, 10.65, 9.92], [8.92, 8.16, 1.03], [2.4, 6.88, 4.51], [9.58, 1.65, 11.5], [7.99, 4.74, 0.05], [5.61, 1.79, 1.03], [10.32, 0.81, 7.63], [2.75, 6.84, 8.31], [9.74, 1.59, 4.22], [1.13, 6.38, 2.46], [4.04, 10.98, 2.56], [4.89, 12.28, 11.07], [2.38, 10.1, 1.29], [3.88, 3.61, 8.65], [11.09, 11.98, 2.26], [8.74, 4.29, 2.98], [1.7, 4.71, 7.79], [8.4, 11.86, 7.12], [6.08, 7.99, 10.45], [11.75, 8.29, 6.96], [9.7, 10.61, 10.04], [10.33, 9.51, 3.65], [8.14, 6.86, 6.05], [0.64, 0.32, 10.75], [0.18, 9.35, 1.52]]}}, "density": {"method": "It's an input.", "g_per_cm3": 2.29}, "pressure": {"method": "The static pressure at that density, in r²SCAN+rVV10 by our DFT code.", "known_error": "It was within 1.5 GPa of VASP's in 19 films. It depends on the quench, and isn't a prediction of a deposited film's stress.", "gpa": -2.7}, "thermal_conductivity": {"method": "Calculated by the harmonic theory of Allen and Feldman, in r²SCAN+rVV10 without spin, by our plane-wave PAW DFT code. That relaxed the cell's atoms again at its volume, to 0.003 eV/Å, and found its force constants by perturbation theory, at 500 eV and the k-point (¼, ¼, ¼). They were interpolated to 4×4×4 wavevectors. The long-ranged forces of the Born charges are left out in this cell, where the filled and empty levels at that k-point, which may be a defect's, lie within 0.5 eV, and the levels there are smeared by 0.05 eV. A mode's diffusivity sums its couplings to the others by the heat flux, and we gave that sum's delta function a Gaussian's standard deviation of 1.2 meV, which is four spacings of the lower half of the modes. The modes have Bose–Einstein statistics, and the structure is frozen at every temperature. Anharmonicity, the long free paths of sound waves, any electrons' heat and a film's interfaces are left out.", "known_error": "It failed its check, and can read far too low. For 17 films of silicon nitride, silicon and carbon at room temperature, it gave a median 0.7 of the measured value, and 0.4 to 1.0 for eight in ten. It told them apart no better than one constant does. Hydrogenated silicon came out at a third of the measured value, and a bulk diamond-like carbon at under a tenth. Three carbon films read 0.8 to 1.5 at room temperature, and 0.4 to 0.9 at 100 K.", "cautions": ["Some of these results are doubtful; see the notes after them."], "at_300_k_w_per_m_k": 0.723, "along_x_y_and_z_at_300_k_w_per_m_k": [0.771, 0.652, 0.746], "by_temperature_w_per_m_k": {"100 K": 0.409, "150 K": 0.554, "200 K": 0.639, "250 K": 0.691, "300 K": 0.723, "400 K": 0.76, "500 K": 0.779, "600 K": 0.789}, "notes_on_the_results": {"cautions": ["In this cell, halving or doubling the Gaussian changes the value at 100 K by 15%."]}}, "run_times": ["r²SCAN+rVV10 relaxation, perturbation theory and Allen–Feldman sums in our DFT code (103 atoms): 1,490 s on 16 vCPUs (AMD EPYC)."]}